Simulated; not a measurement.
{"formula": "AgGaTe2", "space_group": "I-42d", "property": "band gap under pressure", "method": {"name": "r²SCAN+rVV10, from cells of slightly less and more volume with the shape and atoms relaxed, at 0 K", "program": "dft", "known_error": "In our tests of r²SCAN on nine mostly stiff crystals without moments, the gap's dE/d ln V was on average 1.0 eV from the measured one and its dE/dP 7 meV per GPa, though a soft crystal's error per GPa can be many times that."}, "notes": ["The slopes leave out spin–orbit coupling, which can change them.", "The remaining notes are on the crystal's structure and ground state.", "r²SCAN+rVV10 puts Cu's and Ag's filled d levels too high, so such a compound's gap is typically 0.6 to 1.1 eV too narrow, and can close.", "With spin–orbit coupling a gap in r²SCAN+rVV10 is usually too narrow, so it needn't be nearer the real one than the gap without."], "caution": "The crystal's structure or ground state is in some doubt; see the notes after the results.", "values": {"gap_slope_with_pressure_meV_per_GPa": 72.5, "gap_slope_with_log_volume_eV": -3.58, "least_direct_gap_slope_with_log_volume_eV": -3.58, "hydrostatic_bulk_modulus_GPa": 49.4}, "measured": ["The measured bulk modulus is 41.2 GPa, by x-ray diffraction under pressure, on a powder (Kotmool, thesis, 2008).", "Crystals usually soften as they warm, so a modulus that is measured at room temperature tends to lie below the true one at 0 K.", "Measured: bulk modulus 41.21 GPa (powder).", "Measured: bulk modulus 35.7 GPa (chalcopyrite)."], "structure": {"cell": {"a": 6.327, "c": 12.05}, "sites": [["Ag", "4a", 0, 0, 0], ["Ga", "4b", 0, 0, 0.5], ["Te", "8d", 0.2684, 0.25, 0.125]], "relaxed_in": "r²SCAN+rVV10", "starting_structure": "a measured one from the Crystallography Open Database"}, "ground_state": {"method": "r²SCAN+rVV10", "program": "dft", "energy_above_hull_meV_per_atom": 0, "band_gap_eV": 0.78, "band_gap_with_spin_orbit_eV": 0.6, "magnetic_order": "none"}, "notes_on_the_results": {"notes": ["With 2% less and more volume (steps of 0.02 in ln V), and the shape and atoms relaxed, the pressure changes by +1.04 and −0.94 GPa, which is a bulk modulus of 49.4 GPa. Each 1% of volume changes a by 0.31% and c by 0.37%.", "The r²SCAN+rVV10 gap changes by +74 meV when squeezed and by −69 meV when stretched, so dE/d ln V is −3.58 eV and dE/dP is 72.5 meV per GPa.", "The gap stays direct, so the least direct gap has nearly the same slope.", "The remaining notes are on the crystal's structure and ground state.", "Learned potentials relaxed some other structures of this formula and put them higher, and DFT didn't calculate them, so one may still be lower."]}, "run_times": {"this_property": ["r²SCAN+rVV10 relaxation in a fixed cell, 2 runs (8 atoms, 147 k-points): 34 s (1 step) and 46 s (2 steps) on 4 vCPUs.", "r²SCAN+rVV10 relaxation in a fixed cell, 5 runs (8 atoms, 147 k-points): from 13 s (1 step) to 28 s (3 steps) on 16 vCPUs (AMD EPYC), summing to 1.9 min.", "r²SCAN+rVV10 single point with band energies, 3 runs (8 atoms, 5×5×5 k-mesh, bands at 31 k-points): 19 to 50 s each on 4 vCPUs (AMD EPYC), summing to 88 s.", "Together these used 41 vCPU-minutes."]}}